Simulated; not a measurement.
{"formula": "AgBS2", "space_group": "R3c", "property": "lattice thermal conductivity", "of": {"temperature_K": 600}, "method": {"name": "the phonons' Boltzmann equation with three-phonon, four-phonon and isotope scattering, and wave-like tunnelling between branches, on forces from r²SCAN", "program": "The DFT code, phono3py 4.13 and FourPhonon 1.3, with our own scripts for the force constants", "known_error": "In our tests near 300 K, some in PBEsol, crystals that were too anharmonic for this method or had imaginary modes came out at 0.3 to 4 times the measured value."}, "notes": ["The crystal is taken as perfectly ordered, and any mixing of its elements on one kind of site, as in a solid solution, would usually lower the conductivity, and greatly if their masses differ widely.", "An element's sites are numbered in the order in which the structure lists them.", "Wavevectors q are in the reciprocal axes of the conventional cell. After ≡ comes the shortest equivalent one.", "The remaining notes are on the crystal's structure and ground state.", "r²SCAN puts Cu's and Ag's filled d levels too high, so such a compound's gap is typically 0.6 to 1.1 eV too narrow, and can close."], "caution": "Some of these results are doubtful; see the notes after them.", "structure": {"cell": {"a": 15.517, "c": 7.322}, "sites": [["Ag", "18b", 0.0131, 0.4686, 0], ["B", "18b", 0.021, 0.1208, 0.6265], ["S", "18b", 0.0429, 0.2461, 0.6417], ["S", "18b", 0.131, 0.0229, 0.1217]], "relaxed_in": "r²SCAN", "starting_structure": "a guess, made by putting other elements into another crystal's structure, and relaxing or resizing it with learned potentials"}, "values": {"conductivity_W_per_m_K": null}, "ground_state": {"method": "r²SCAN", "program": "dft", "energy_above_hull_meV_per_atom": 0, "magnetic_order": "none"}, "notes_on_the_results": {"notes": ["The conductivity isn't settled, since the calculation gives its phonons a mean width of 14.4% of their frequencies, which is too wide for the method, whose limit is 8%. That width may be the method's error, since the crystal has stiff bonds, with phonons up to 966 cm⁻¹, and where such bonds swing, as in a molecular ion, this method can overstate four-phonon scattering. Without four-phonon scattering, whose calculated rates are unsure once they are so high, the mean width would be 6.5%. The fitted force constants give no imaginary phonon.", "The solution itself came to 0.39 W/(m K), as a mean over directions. That and the figures below may be far off, and count as no values. In our tests, crystals that were too anharmonic mostly came out at 0.4 to 0.9 times their measured conductivities, but CuI at 4 times. The force constants were fitted to the forces in 58 randomly displaced supercells, with Born charges found by perturbation theory with r²SCAN.", "By direction, the solution came to 0.48 W/(m K) in the plane of a and b, and 0.22 along c.", "The heat capacity is 1.81 MJ/(m³ K). In displacements as large as classical thermal motion's, the cubic forces are 24% of the harmonic ones. The strongest bonds set that figure, which says little of a loosely held atom. Over all the modes, most of which carry little heat, the phonons' widths are on average 14.4% of their frequencies, and would be 6.5% without four-phonon scattering. Four-phonon collisions make 41% of the scattering of those that carry the heat.", "Half of the heat is carried by phonons below 21 cm⁻¹, and nine tenths below 112, in a spectrum that reaches 966 and whose widest gap runs from 481 to 837. Half is carried by free paths of over 2.4 nm, in modes that hold 0.57% of the heat capacity. Half is carried by phonons that are faster than 1.2 km/s, and half by those that live longer than 2.6 ps. These medians follow whichever modes still carry the heat, so more scattering can raise them. Those figures are of the mean over directions. In the worst one, half of the heat is carried by modes that hold 0.54% of the heat capacity, and the carriers' velocities have a median component that way of 1.0 km/s, and their lifetimes a median of 2.4 ps. In the best, those are 0.27%, 0.92 km/s and 2.7 ps.", "By frequency, in steps of 20 cm⁻¹ from zero, the shares of the heat are 46, 18, 5, 10, 9, 5, 1, 0, 1 and 1%, with 4% above 200. By branch, counted from the lowest at each wavevector, the first 6 carry 25, 26, 6, 1, 3 and 3%, and the other 66 together 37%.", "These are the 8 modes with the largest shares of the heat on this mesh of 243 wavevectors, each with its number of equivalent wavevectors, its frequency, speed and lifetime, and their joint share: branch 1 at q = (1/3, 0, 0), ×6, 10 cm⁻¹, 1.2 km/s, 16 ps, 9.1%; branch 2 at q = (1/3, 0, 0), ×6, 16 cm⁻¹, 1.8 km/s, 3.8 ps, 5.2%; branch 3 at q = (0, 0, 1/9), ×2, 14 cm⁻¹, 2.6 km/s, 7.9 ps, 4.0%; branch 2 at q = (0, 1/3, 1/9), ×6, 18 cm⁻¹, 1.7 km/s, 3.9 ps, 3.9%; branch 1 at q = (0, 0, 1/9), ×2, 6 cm⁻¹, 1.2 km/s, 34 ps, 3.6%; branch 2 at q = (0, 0, 1/9), ×2, 6 cm⁻¹, 1.2 km/s, 34 ps, 3.6%; branch 2 at q = (1/3, 0, 1/9), ×6, 16 cm⁻¹, 1.7 km/s, 3.8 ps, 3.6%; branch 2 at q = (0, 1/3, 2/9), ×6, 21 cm⁻¹, 1.5 km/s, 4.7 ps, 2.4%. The modes nearest Γ also stand for the longer waves that the mesh misses, so their shares, and those of the lowest frequencies, depend on the mesh. The four-phonon rates are sampled at random, so the lifetime and share of a mode that is scattered mostly that way can be far off.", "It would be 24% higher without four-phonon scattering, 1% higher with one isotope of each element, and the same by relaxation times. Tunnelling between modes gives 74% of it, or 0.29 W/(m K), which is left out of the shares of the heat above. Our own correction for the longest sound waves, which phono3py's mesh samples poorly, gives 3% of the conductivity. In grains of 100 nm, whose walls scatter every phonon, it is 0.38 W/(m K), or 97% as much. Of the heat in those grains, tunnelling aside, half is carried below 24 cm⁻¹ and nine tenths below 114, and the lowest three branches carry 53%. With the bulk crystal's tunnelling, the conductivity within such a grain is 0.47 W/(m K) along a, 0.47 along b and 0.21 along c. Tunnelling isn't calculated again for the mean values without four-phonon scattering, with one isotope of each element and in grains, but is held at 0.29 W/(m K).", "By the fitted force constants, the lowest optical mode at Γ is 28 cm⁻¹, with 93% of its kinetic energy on Ag; and the lowest mode of the waves that double the cell, at q = (0, 1/2, 1) ≡ (1/2, 1/2, 0), is 21 cm⁻¹, moving the atoms mostly along c, with 67% of its kinetic energy on Ag and 28% on S (14% on S2 and 14% on S1). Under 40 cm⁻¹ the fit can be off by tens of cm⁻¹, and can hide a weak instability.", "At 600 K its phonons are strongly damped. Heat then also shifts their frequencies, which is left out, and can change the value by a third or more. The widths and the four-phonon share may be too high, and the conductivity too low, since the crystal has stiff bonds, with phonons up to 966 cm⁻¹, and where such bonds swing, as in a molecular ion, this method can overstate four-phonon scattering.", "A separate calculation of its harmonic spectrum, by frozen waves, found no imaginary mode at its own wavevectors.", "The remaining notes are on the crystal's structure and ground state.", "Only estimates put some other structures of this formula higher, so one may still be lower. They rest partly on stored DFT results in the DFT code's r²SCAN+rVV10, shifted by a fit to the scale of the DFT code's r²SCAN, and partly on a structure that a learned potential relaxed, and DFT didn't."]}, "run_times": {"this_property": ["Drawing of randomly displaced supercells: 2 s on 4 vCPUs (Intel Xeon).", "r²SCAN single point, 62 runs: from 10 s (96 atoms, 3 k-points) to 70 s (120 atoms, 12 k-points) on 16 vCPUs (AMD EPYC), summing to 26 min.", "r²SCAN DFPT permittivity and Born charges with their ground state (24 atoms, 32 k-points, further k-points of its own for the field's response): 28 s on 16 vCPUs (AMD EPYC).", "phono3py and FourPhonon, phonon Boltzmann transport with three-phonon scattering and randomly sampled four-phonon processes, after a fit of force constants to given forces (24 atoms, 243 three-phonon q-points): 4.2 min on 16 vCPUs (Intel Xeon).", "Together these used 8.1 vCPU-hours."]}}